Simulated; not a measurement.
{"formula": "La2RhPt4Ga3", "space_group": "P-4m2", "property": "optical response and colour of a metal", "method": {"name": "r²SCAN", "program": "dft", "known_error": "In our tests on 21 metals, its reflectance near 633 nm missed the measured one by 4 percentage points in the median, but by 19 to 28 in copper, TiN and AuAl₂, and in an earlier test by 38 in VN."}, "notes": ["The spectrum is that of independent particles, without local fields or spin–orbit coupling. The free electrons' damping isn't calculated, but taken as 0.1 eV. The transitions between bands are smeared by 0.1 eV, and their lifetimes, which would smooth peaks and dips, are left out.", "A reflectance is a flat surface's at normal incidence, and the colour is that of its mirror reflection in daylight. They and ε are means over polarisations. The film is free-standing and has that mean ε, and the sunlight is AM1.5G. The sphere is far smaller than the wavelength, and a value for a range is a mean over photon energy.", "r²SCAN misplaces the f levels of La, so the transitions from or to them are unreliable.", "The lowest plasmon is taken as the first energy at which ε₁ rises through zero with an ε₂ under 2, or under 5 if that zero is sharp. The strongest peak of energy loss can lie far higher. Over 8 eV ε₁ often grazes zero, so the plasmon can be many eV wide, and another zero could have counted. Its energy hasn't been tested against measurement."], "structure": {"cell": {"a": 4.133, "c": 11.251}, "sites": [["La", "2g", 0, 0.5, 0.2422], ["Rh", "1a", 0, 0, 0], ["Pt", "1c", 0.5, 0.5, 0.5], ["Pt", "1d", 0, 0, 0.5], ["Pt", "2g", 0, 0.5, 0.85], ["Ga", "1b", 0.5, 0.5, 0], ["Ga", "2g", 0, 0.5, 0.6288]], "relaxed_in": "r²SCAN", "starting_structure": "a calculated one from the Alexandria database"}, "values": {"unscreened_plasma_energy_of_free_electrons_eV": 3.03, "least_unscreened_plasma_energy_over_polarisations_eV": 2.48, "polarisation_of_plasmon_and_onset": "across c", "lowest_plasmon_eV": 13.23, "interband_onset_eV": null, "reflectance_percent": {"450 nm": 47, "550 nm": 57, "633 nm": 58, "650 nm": 58}, "permittivity_at_633_nm": {"ε1": -4.3, "ε2": 20}, "interband_ε2": {"0.5 eV": 77, "0.75 eV": 47, "1 eV": 38, "1.25 eV": 30, "1.5 eV": 25, "2 eV": 19, "3 eV": 10, "5 eV": 8.9}, "plasmonic_quality_−ε1/ε2_at_633_nm": 0.21, "colour_CIELAB": {"L*": 79, "a*": 0, "b*": 8, "C*": 8}, "sunlight_absorbed_by_an_opaque_piece_percent": 41, "daylight_through_a_10_nm_film_percent": 27, "width_of_hyperbolic_range_eV": 0.0, "absorption_of_a_small_sphere_in_water_um2_per_um3": {"400 to 700 nm": 19, "700 to 1350 nm": 5.2}, "mean_interband_ε2_from_800_to_2500_nm": 40}, "ground_state": {"method": "r²SCAN", "program": "dft", "energy_above_hull_meV_per_atom": 81, "magnetic_order": "none"}, "notes_on_the_results": {"notes": ["The free electrons' plasma energy is 3.03 eV (3.3 across c and 2.5 along c). The plasmon is given for light polarised across c, where the crystal conducts best. That polarisation's ε₁ first rises through zero at 3.10 eV, but with an ε₂ of 9.3 that is too damped to count as a plasmon. The lowest zero that is sharp, or has little loss, is the plasmon at 13.23 eV.", "Up to 8 eV, the mean ε₂ of the transitions between bands has a local peak of 11 at 4.4 eV. For light polarised across c, the ε₂ of the transitions between bands is already over 1 at 0.3 eV, the lowest energy that is looked at, so no onset is given. A clear window, in which it stays under 1 just above the plasmon, is looked for only where the plasmon lies under 5 eV.", "At 633 nm, by axis, ε is −7.1 + 21i across c and 1.4 + 18i along c. Depending on the polarisation, it reflects 62% across c and 50% along c, a contrast of 11 points by the unrounded values.", "The absorption of a small sphere of it in water has no strong, clear peak between 0.5 and 5 eV, but rises to 57 μm² per μm³ by 5 eV. The sphere's plasmon needs ε₁ near −3.5 and a small ε₂.", "From 2.42 eV to 2.86 eV, ε₁ is negative for one polarisation and positive for another, and that is the widest of several such stretches. But to count as hyperbolic it has to be larger in size than ε₂ in both, and no such range is 0.05 eV wide. Within that stretch it comes nearest at 2.68 eV, where ε is −2.5 + 11i across c and 2.0 + 13i along c."]}, "run_times": {"this_property": ["r²SCAN single point with independent-particle optics (10 atoms, 324 k-points, 162-point k-mesh for the optics, 183 bands, k·p interpolation between the k-points): 2.2 min on 4 vCPUs (AMD EPYC)."]}}